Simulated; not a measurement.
{"formula": "Rb2La2NpS6", "space_group": "C2/m", "property": "relaxed structure and formation energy", "method": {"name": "r²SCAN+rVV10", "program": "dft", "known_error": "On compounds of Pa to Cm in our tests, with or without rVV10, it missed over 50 measured formation enthalpies by 0.07 to 0.08 eV per atom and 147 volumes by 2.2% on average."}, "notes": ["A learned potential took the relaxation's first steps, and DFT finished it. No distortion of lower symmetry was looked for, except any that an order of spins or orbitals brings, so the crystal may be unstable against one.", "The values with spin–orbit coupling rest on a further run, with no atom moved and the spins started along c. All the others leave it out. With Pa to Cm we haven't tested the coupling's effect on the formation energy against measurement, and it can differ much between functionals and between programs.", "The hull is built from a list of measured and predicted phases of these elements, in the same method. Most of those were relaxed by a learned potential and then loosely by DFT, which in a few left the potential's cell as it was.", "In our tests the cohesive energies of Th to Cm missed by up to 1 eV per atom.", "A label such as S1 counts that element's sites, in the structure's order.", "The formation energy is relative to bcc Rb, double hcp La, α-Np and orthorhombic S₈.", "Our list of phases has no other structure of this formula, so none was compared.", "A partly filled 5f shell has several states in r²SCAN, and a calculation can end in one that is up to 0.1 eV per atom above the lowest, with another gap and another ranking of the magnetic orders.", "The moments on neptunium are the spins alone, without the orbital moment, which opposes the spin and is usually as large or larger. The real moments on neptunium, and their order, may be quite different, or they may vanish.", "Neptunium has no stable isotope, so this crystal is radioactive.", "With spin–orbit coupling a gap in r²SCAN+rVV10 is usually too narrow, so it needn't be nearer the real one than the gap without.", "r²SCAN+rVV10 can choose the wrong magnetic order, or give one to a crystal that really has none."], "caution": "Some of these results are doubtful; see the notes after them.", "structure": {"cell": {"a": 7.305, "b": 12.526, "c": 8.063, "beta": 107.72}, "sites": [["Rb", "4g", 0, 0.1705, 0], ["La", "4h", 0, 0.3345, 0.5], ["Np", "2c", 0, 0, 0.5], ["S", "4i", 0.2459, 0, 0.3081], ["S", "8j", 0.2212, 0.1591, 0.6913]], "relaxed_in": "r²SCAN+rVV10", "before_relaxation": {"source": "a calculated one from the Alexandria database", "space_group": "C2/m", "cell": {"a": 7.35, "b": 12.6, "c": 8.184, "beta": 107.45}, "sites": [["Rb", "4g", 0, 0.1694, 0], ["La", "4h", 0, 0.3343, 0.5], ["Np", "2c", 0, 0, 0.5], ["S", "4i", 0.2472, 0, 0.3127], ["S", "8j", 0.2189, 0.1593, 0.6867]]}}, "values": {"formation_energy_eV_per_atom": -2.077, "energy_above_hull_meV_per_atom": 44, "cohesive_energy_eV_per_atom": 5.12, "band_gap_eV": 1.42, "gap_is_direct": false, "least_direct_gap_eV": 1.44, "density_g_per_cm3": 4.15, "volume_Å3_per_atom": 31.95, "magnetic_order": "ferromagnetic", "kind_of_order_is_decided_in_this_method": false, "net_moment_μB_per_formula_unit": 3.0, "formation_energy_with_spin_orbit_eV_per_atom": -2.075, "band_gap_with_spin_orbit_eV": 1.28, "dimensions_of_bonding": 3, "is_polar": false, "nearest_neighbours_Å": {"Np–S": 2.7, "La–S": 2.88, "Rb–S": 3.35}, "neighbours": {"Rb": "6 S (2 at 3.35, 2 at 3.36 and 2 at 3.44 Å) [RbS₆ octahedron, angles 72 to 105°]", "La": "6 S (2 at 2.88, 2 at 2.90 and 2 at 2.91 Å) [LaS₆ octahedron, angles 80 to 98°]", "Np": "6 S (2 at 2.70 and 4 at 2.73 Å) [NpS₆ octahedron, angles 86 to 94°]", "S1": "1 Np at 2.70 Å, 2 La at 2.90 Å and 2 Rb at 3.35 Å", "S2": "1 Np at 2.73 Å, 2 La at 2.88 and 2.91 Å and 2 Rb at 3.36 and 3.44 Å"}, "lowest_mixture_of_other_formulas": [{"formula": "La2NpS5", "space_group": "Pnma", "share_of_atoms": 0.364, "formation_energy_eV_per_atom": -2.344, "structure_is_by_analogy": true}, {"formula": "RbLaS2", "space_group": "R-3m", "share_of_atoms": 0.364, "formation_energy_eV_per_atom": -2.191, "structure_is_from": "the Materials Project"}, {"formula": "Rb2NpS3", "space_group": "C2/m", "share_of_atoms": 0.273, "formation_energy_eV_per_atom": -1.73, "structure_is_from": "Alexandria"}], "energy_above_that_mixture_meV_per_atom": 44}, "notes_on_the_results": {"notes": ["Another state ties with parallel spins, which are shown by convention.", "Through its 6 S, La shares edges with 3 La and 3 Np. Through its 6 S, Np shares edges with 6 La. That count leaves out Rb.", "The magnetic order is undecided, since the lowest states are too close to rank with confidence. The spins lie 7.3 Å or more apart and hardly couple, so they would be paramagnetic at all but the lowest temperatures.", "The gap depends on the order: in r²SCAN+rVV10 and on the same k-points, another state, with opposed spins and no net moment, has a gap that is 0.08 eV wider.", "The band gap is indirect, from a point near k = (0.27, 1, 0.27) to the zone-boundary point k = (0.5, 0.5, −0.5). Both edges of the gap belong to the majority spin. The least direct gap within one spin lies at the zone-boundary point k = (0.5, 0.5, −0.5). r²SCAN puts the filled 5f levels of neptunium too high and the empty ones too low, so the real gap may be much wider than r²SCAN's. Here k is in the reciprocal axes of the conventional cell."]}, "run_times": {"relaxation_and_ground_state": ["The learned potential PET-OMat, first guess at the structure, which DFT may not use (11 atoms): 10 s on 4 vCPUs (AMD EPYC).", "r²SCAN+rVV10 single point, 7 runs (11 atoms): from 48 s (24 k-points, light settings) to 3.0 min (36 k-points, spin-polarised, light settings) on 4 vCPUs (Intel Xeon), summing to 15 min.", "r²SCAN+rVV10 single point, 8 runs (spin-polarised): from 48 s (22 atoms, 12 k-points, light settings) to 5.2 min (22 atoms, 72 k-points) on 16 vCPUs (Intel Xeon), summing to 17 min.", "r²SCAN+rVV10 relaxation (11 atoms, 24 k-points, spin-polarised, 6 steps): 2.1 min on 16 vCPUs (Intel Xeon).", "r²SCAN+rVV10 single point with band energies, 4 runs (11 atoms, spin-polarised): from 60 s (144 k-points, bands at 54 k-points) to 2.6 min (144 k-points, bands at 10 k-points) on 16 vCPUs, summing to 6.7 min.", "r²SCAN+rVV10+SOC single point with band energies, 2 runs (11 atoms, 3×3×3 k-mesh): 62 s (bands at 12 k-points) and 8.7 min (with a search for the band edges over many further k-points) on 16 vCPUs.", "Together these used 10 vCPU-hours."]}}